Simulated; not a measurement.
{"guest": "Ta", "face": "tetragonal MoSi₂(110)", "about": "Ta in place of Mo, from the face inwards. That bears on whether it gathers at the face of a growing film of MoSi2, or is buried in it. The face was cut from the crystal with a = 3.22, c = 7.87 Å, with Mo and Si outermost.", "method": "Plane-wave PAW DFT in VASP 6.6.1, with its usual datasets at 450 eV. rev-vdW-DF2 made the structures, from the proposals of the learned potential PET-MAD. RPBE, BEEF-vdW and r²SCAN+rVV10 are single points on those, with all lengths scaled to each one's own lattice. The face is an ideal one, in a small cell with no other defect, and energies are electronic unless they say otherwise. The slab is Mo18Si36, 11.4 Å thick with its lowest 18 atoms held, in a cell of 0.54 nm² by 24.9 Å. Its k-mesh is 3×3 for structures and 5×5 for energies, which are extrapolated from a Gaussian smearing of 0.2 eV, and have a dipole correction. The slab's runs have no spin, and each state was tested for a magnet from one start in rev-vdW-DF2. Against rev-vdW-DF2's, lengths are +0.5% in RPBE, +0.0% in BEEF-vdW, -0.5% in r²SCAN+rVV10. The guest is counted from solid Ta, and the atom that it replaces from solid Mo, which needn't be in equilibrium with this compound.", "search": "One Mo atom was replaced in each of 3 of its planes. At each site, PET-MAD relaxed 32 starts up to 1.5 Å off the site, and DFT the lowest one or two that stayed within 2.4 Å of it and left the other atoms on theirs. Any structure in which whole planes of the film had slid was set aside, even if lower, since these values are for the unfaulted film. The guest may be lower between the atoms, on top of the face, or where a neighbour has filled the site, none of which is sought here, and nor is any barrier.", "known_errors": ["Our check against measurements, mostly quoted ones, had only lone atoms in pure metals, with no halogen and only two on a lattice site. It added the interstitials' zero-point energies. For the deepest H's energy against the enthalpy of solution in the bulk, in 14 cases (H), rev-vdW-DF2 was off by a mean 0.11 eV (24% of their mean size), and by 21% in the changes between them, which met our mark. The first figure is 42% in RPBE, 52% in BEEF-vdW and 23% in r²SCAN+rVV10. For the face's state against the deepest, beside the enthalpy of segregation, in 15 cases (C, S, Si and H), rev-vdW-DF2 was off by a mean 0.29 eV (23% of their mean size), and by 56% in the changes between them, which missed our mark. The first figure is 25% in RPBE, 25% in BEEF-vdW and 30% in r²SCAN+rVV10. Those on a lattice site were off by 0.70 eV (50%) and 0.75 eV (79%), against measurements that we had marked beforehand as weak.", "In random samples, the differences between a case's states and tops moved by a mean 0.01 eV (1% of their mean size) and at most 0.10 eV, in 174 cases, with two more k-points each way in rev-vdW-DF2. Lone atoms' formation energies then moved by a mean 0.01 eV (1% of their mean size) and at most 0.14 eV, in 171 cases. The Bader charges' grid wasn't tested.", "Our DFT code, a second code with its own datasets, differed on the energies between states and tops by a mean 0.02 eV (1% of their mean size) and at most 0.14 eV, in 122 cases, and in r²SCAN+rVV10 by a mean 0.02 eV (1% of their mean size) and at most 0.15 eV, in 122 cases. It didn't repeat the formation energies.", "On lattice sites, a larger slab moved those differences in rev-vdW-DF2 by a mean 0.11 eV (13% of their mean size) and at most 0.53 eV, in 18 cases, and the formation energies by a mean 0.09 eV (5% of their mean size) and at most 0.59 eV, in 20 cases.", "Between the atoms, a larger slab moved those differences in rev-vdW-DF2 by a mean 0.08 eV (4% of their mean size) and at most 0.37 eV, in 9 cases, and the formation energies by a mean 0.05 eV (4% of their mean size) and at most 0.20 eV, in 9 cases.", "With three times the starts, on the same potential, 1 of 119 states and 1 of 15 tops were new or over 0.05 eV lower."], "sites": [{"site_under_the_outermost_atoms_Å": 0.1, "the_guest_lies": "in the site", "formation_energy_eV": {"rev-vdW-DF2": 0.32, "RPBE": 0.34, "BEEF-vdW": 0.37, "r²SCAN+rVV10": 0.33, "range": "0.05 eV, 15% of their mean size", "signs": "agree"}, "energy_over_that_at_4.6_Å_eV": {"rev-vdW-DF2": -0.1, "RPBE": -0.11, "BEEF-vdW": -0.1, "r²SCAN+rVV10": -0.16, "range": "0.06 eV, 51% of their mean size", "signs": "agree"}, "in_rev-vdW-DF2": {"move_off_the_site_Å": 0.16, "height_over_the_clean_face's_outermost_atoms_Å": 0.06, "nearest_neighbours_Å": {"Si": [2.64, 2.64, 2.65, 2.65, 2.65, 2.65, 2.68, 2.68]}, "bader_charge_e": 0.72, "largest_move_of_a_film_atom_Å": 0.06, "it_and_its_neighbours_Å": "Ta 0.00 0.00 0.06; Si 0.64 -1.11 -2.25; Si -0.64 1.11 -2.25; Si 1.37 2.27 0.02; Si 2.65 0.04 0.02; Si -2.65 -0.04 0.02; Si -1.37 -2.27 0.02; Si -1.34 2.32 -0.05; Si 1.34 -2.32 -0.05"}}, {"site_under_the_outermost_atoms_Å": 2.3, "the_guest_lies": "in the site", "formation_energy_eV": {"rev-vdW-DF2": 0.41, "RPBE": 0.44, "BEEF-vdW": 0.46, "r²SCAN+rVV10": 0.48, "range": "0.07 eV, 16% of their mean size", "signs": "agree"}, "energy_over_that_at_4.6_Å_eV": {"rev-vdW-DF2": -0.01, "RPBE": -0.01, "BEEF-vdW": 0.0, "r²SCAN+rVV10": -0.01, "range": "0.01 eV, of values near zero", "signs": "too near zero to tell"}, "in_rev-vdW-DF2": {"move_off_the_site_Å": 0.06, "height_over_the_clean_face's_outermost_atoms_Å": -2.25, "nearest_neighbours_Å": {"Si": [2.64, 2.64, 2.64, 2.64, 2.65, 2.65, 2.65, 2.65, 2.68, 2.68], "Mo": [3.16, 3.16]}, "bader_charge_e": 0.76, "largest_move_of_a_film_atom_Å": 0.1, "it_and_its_neighbours_Å": "Ta 0.00 0.00 -2.25; Si -1.34 -2.27 -2.24; Si -2.64 -0.02 -2.25; Si 1.34 2.27 -2.24; Si 2.64 0.02 -2.24; Si 1.32 -2.29 -2.25; Si -1.32 2.29 -2.25; Si 0.65 -1.13 -4.56; Si -0.65 1.13 -4.56; Si -0.64 1.11 0.10; Si 0.64 -1.11 0.10; Mo 1.98 1.14 -0.08; Mo -1.98 -1.14 -0.08"}}, {"site_under_the_outermost_atoms_Å": 4.6, "the_guest_lies": "in the site", "formation_energy_eV": {"rev-vdW-DF2": 0.42, "RPBE": 0.45, "BEEF-vdW": 0.47, "r²SCAN+rVV10": 0.49, "range": "0.07 eV, 15% of their mean size", "signs": "agree"}, "in_rev-vdW-DF2": {"move_off_the_site_Å": 0.02, "height_over_the_clean_face's_outermost_atoms_Å": -4.54, "nearest_neighbours_Å": {"Si": [2.64, 2.64, 2.64, 2.64, 2.64, 2.64, 2.64, 2.64, 2.66, 2.66], "Mo": [3.22, 3.22, 3.23, 3.23]}, "bader_charge_e": 0.73, "largest_move_of_a_film_atom_Å": 0.05, "it_and_its_neighbours_Å": "Ta 0.00 0.00 -4.54; Si -1.33 -2.28 -4.53; Si -2.64 -0.01 -4.53; Si -0.65 1.13 -6.83; Si 2.64 0.01 -4.53; Si 1.33 2.28 -4.53; Si 0.65 -1.13 -6.83; Si 1.32 -2.29 -4.53; Si -1.32 2.29 -4.53; Si -0.65 1.12 -2.21; Si 0.64 -1.12 -2.21; Mo 1.97 1.14 -2.27; Mo -1.98 -1.14 -2.27; Mo 1.98 1.14 -6.83; Mo -1.98 -1.14 -6.83"}}], "run_times": ["rev-vdW-DF2 single points on a crystal at several volumes in VASP, 3 runs (1 to 3 atoms): 353 to 444 s each on 16 vCPUs (AMD EPYC).", "RPBE single points on a crystal at several volumes in VASP, 3 runs (1 to 3 atoms): 25 to 72 s each on 16 vCPUs (AMD EPYC).", "BEEF-vdW single points on a crystal at several volumes in VASP, 3 runs (1 to 3 atoms): 386 to 454 s each on 16 vCPUs (AMD EPYC).", "r²SCAN+rVV10 single points on a crystal at several volumes in VASP, 3 runs (1 to 3 atoms): 94 to 568 s each on 16 vCPUs (AMD EPYC).", "a search with the learned potential PET-MAD, 4 runs (54 atoms): 39 to 50 s each on 16 vCPUs (AMD EPYC, Intel Xeon).", "rev-vdW-DF2 relaxation of a slab in VASP, with the learned potential PET-MAD choosing the steps, 5 runs (54 atoms): 353 to 612 s each on 16 vCPUs (AMD EPYC, Intel Xeon).", "rev-vdW-DF2 single point on a slab in VASP, with Bader's charges by critic2, 4 runs (54 atoms): 416 to 536 s each on 16 vCPUs (AMD EPYC, Intel Xeon).", "RPBE, BEEF-vdW and r²SCAN+rVV10 single points on a slab in VASP, 4 runs (54 atoms): 2,159 to 3,628 s each on 16 vCPUs (AMD EPYC, Intel Xeon).", "rev-vdW-DF2 test for spin in VASP, 4 runs (54 atoms): 762 to 5,185 s each on 16 vCPUs (AMD EPYC, Intel Xeon)."]}